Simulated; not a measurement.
{"formula": "CaAu", "space_group": "Cmcm", "property": "relaxed structure and formation energy", "method": {"name": "r²SCAN", "program": "dft", "known_error": "On alloys and other crystals with few anions or none in our tests, it missed measured formation enthalpies by 0.05 eV per atom and volumes by 1.5% on average."}, "notes": ["A learned potential took the relaxation's first steps, and DFT finished it. No distortion of lower symmetry was looked for, except any that an order of spins or orbitals brings, so the crystal may be unstable against one.", "The values with spin–orbit coupling rest on a further run, with no atom moved. All the others leave it out.", "The hull is built from a list of measured and predicted phases of these elements, in the same method. Most of those were relaxed by a learned potential and then loosely by DFT, which in a few left the potential's cell as it was.", "In our tests the cohesive energies of 22 transition metals missed by 0.4 eV per atom on average, and a compound carries its elements' errors in proportion.", "The states at the Fermi level are averaged over about 0.1 eV.", "The formation energy is relative to fcc Ca and fcc Au."], "structure": {"cell": {"a": 3.99, "b": 11.037, "c": 4.58}, "sites": [["Ca", "4c", 0, 0.14, 0.25], ["Au", "4c", 0, 0.4197, 0.25]], "relaxed_in": "r²SCAN", "before_relaxation": {"source": "a calculated one from the Materials Project", "space_group": "Cmcm", "cell": {"a": 3.986, "b": 11.155, "c": 4.549}, "sites": [["Ca", "4c", 0, 0.1403, 0.25], ["Au", "4c", 0, 0.4188, 0.25]]}}, "values": {"formation_energy_eV_per_atom": -0.85, "energy_above_hull_meV_per_atom": 0, "cohesive_energy_eV_per_atom": 3.6, "band_gap_eV": 0.0, "states_at_fermi_level_per_eV_per_atom": 0.63, "unenhanced_sommerfeld_coefficient_mJ_per_K2_per_mol_of_atoms": 1.48, "density_g_per_cm3": 7.81, "volume_Å3_per_atom": 25.21, "magnetic_order": "none", "formation_energy_with_spin_orbit_eV_per_atom": -0.854, "band_gap_with_spin_orbit_eV": 0.0, "states_at_fermi_level_with_spin_orbit_per_eV_per_atom": 0.69, "dimensions_of_bonding": 3, "is_polar": false, "nearest_neighbours_Å": {"Au–Au": 2.9, "Ca–Au": 3.09}, "neighbours": {"Ca": "7 Au (1 at 3.09, 4 at 3.11 and 2 at 3.15 Å)", "Au": "2 Au at 2.90 Å and 7 Ca (1 at 3.09, 4 at 3.11 and 2 at 3.15 Å)"}, "shortest_distances_of_other_pairs_Å": {"Ca–Ca": 3.85}, "lowest_mixture_of_other_formulas": [{"formula": "Ca5Au4", "space_group": "P2_1/c", "share_of_atoms": 0.562, "formation_energy_eV_per_atom": -0.795, "structure_is_from": "the Materials Project"}, {"formula": "Ca3Au4", "space_group": "R-3", "share_of_atoms": 0.438, "formation_energy_eV_per_atom": -0.822, "structure_is_from": "the Materials Project"}], "energy_above_that_mixture_meV_per_atom": -43}, "notes_on_the_results": {"notes": ["Another structure of this formula, one built by analogy with a form of SrAu, in space group P2_1/m, lies 3 meV per atom below the crystal, which counts as a tie, and has nearly the same volume.", "The relaxed crystal is itself among the listed phases, one from the Materials Project, and the Materials Project or the COD lists a sample in its space group.", "No lower state came from starting with parallel spins."]}, "run_times": {"relaxation_and_ground_state": ["r²SCAN single point, 4 runs (4 atoms): from 3 s (320 k-points, light settings) to 19 s (100 k-points, spin-polarised) on 4 vCPUs (AMD EPYC), summing to 46 s.", "r²SCAN relaxation (4 atoms, 420 k-points, 5 steps): 19 s on 4 vCPUs (AMD EPYC).", "r²SCAN relaxation (4 atoms, 2,112 k-points, 7 steps): 69 s on 16 vCPUs (AMD EPYC).", "r²SCAN single point with band energies (4 atoms, 480 k-points, bands at 358 k-points): 23 s on 4 vCPUs (Intel Xeon).", "r²SCAN single point with density of states (4 atoms, 1,755 k-points): 6 s on 16 vCPUs (AMD EPYC).", "r²SCAN+SOC single point with density of states (4 atoms, 1,755 k-points): 39 s on 16 vCPUs (AMD EPYC).", "Together these used 36 vCPU-minutes."]}}